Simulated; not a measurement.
{"formula": "Cs3W2Cl9", "space_group": "P6_3/mmc", "property": "relaxed structure and formation energy", "method": {"name": "r²SCAN+U+rVV10 (U = 3 eV on W)", "program": "dft", "known_error": "On oxides and halides with a U in our tests, it missed measured formation enthalpies by 0.03 eV per atom and volumes by 2% on average. Its competing phases and elements may have used any of our builds. Put on one zero, their energies agreed within 0.13 meV per atom in nine of ten, but about one magnetic run in fifty ended in another state."}, "notes": ["A learned potential took the relaxation's first steps, and DFT finished it. No distortion of lower symmetry was looked for, except any that an order of spins or orbitals brings, so the crystal may be unstable against one.", "The values with spin–orbit coupling rest on a further run, with no atom moved and the spins started along c. All the others leave it out.", "The hull is built from a list of measured and predicted phases of these elements, in the same method. Most of those were relaxed by a learned potential and then loosely by DFT, which in a few left the potential's cell as it was.", "The energies of the metals with a U, and of O₂, F₂ and Cl₂, each have a shift that is fitted to measured formation enthalpies.", "A label such as Cs1 counts that element's sites, in the structure's order.", "The formation energy is relative to bcc Cs, W's fitted energy and Cl₂'s fitted energy.", "Its gap is called direct or indirect in the zone of the magnetic cell, which is twice as large as the crystal's primitive cell and folds its bands.", "The formation energy isn't corrected for spin–orbit coupling.", "The magnetic orders were compared without spin–orbit coupling, which is strong on W, and can change which is lowest.", "r²SCAN+U+rVV10 can choose the wrong magnetic order, or give one to a crystal that really has none."], "caution": "Some of these results are doubtful; see the notes after them.", "values": {"formation_energy_eV_per_atom": -1.695, "energy_above_hull_meV_per_atom": 0, "band_gap_eV": 3.99, "gap_is_direct": false, "least_direct_gap_eV": 4.08, "density_g_per_cm3": 4.44, "volume_Å3_per_atom": 29.01, "magnetic_order": "antiferromagnetic", "kind_of_order_is_decided_in_this_method": true, "net_moment_μB_per_formula_unit": 0.0, "band_gap_with_spin_orbit_eV": 3.79, "dimensions_of_bonding": 3, "is_polar": false, "nearest_neighbours_Å": {"W–Cl": 2.41, "Cs–Cl": 3.57}, "neighbours": {"Cs1": "12 Cl (6 at 3.59 and 6 at 3.62 Å) [CsCl₁₂ anticuboctahedron]", "Cs2": "12 Cl (3 at 3.57, 6 at 3.63 and 3 at 3.81 Å) [CsCl₁₂ cuboctahedron]", "W": "6 Cl (3 at 2.41 and 3 at 2.54 Å) and 1 W at 3.03 Å [WCl₆ octahedron]", "Cl1": "2 W at 2.54 Å (73° apart) and 4 Cs (2 at 3.62 and 2 at 3.81 Å)", "Cl2": "1 W at 2.41 Å and 4 Cs (1 at 3.57, 1 at 3.59 and 2 at 3.63 Å)"}, "lowest_mixture_of_other_formulas": [{"formula": "Cs2WCl6", "space_group": "Fm-3m", "share_of_atoms": 0.964, "formation_energy_eV_per_atom": -1.737, "structure_is_from": "the Materials Project"}, {"formula": "W", "share_of_atoms": 0.036}], "energy_above_that_mixture_meV_per_atom": -20}, "measured": ["Measured at an unlisted temperature: a = 7.384 Å and c = 17.093 Å (Stranger et al., Journal of Solid State Chemistry 69, 162, 1987; COD 1530833). The relaxed volume is 0.6% larger. In the measured cell, the relaxed fractional coordinates put every atom within 0.20 Å of its measured place. One W atom's nearest neighbours in the measured crystal include W at 2.50 Å, and in the relaxed one those two lie 3.03 Å apart.", "Measured on Cs3W2Cl9 (phase not stated): formation enthalpy -2507 kJ/mol (298 K, combustion and solution calorimetry).", "Measured: volume 28.83 Å³/atom (diffraction)."], "structure": {"cell": {"a": 7.236, "c": 17.91}, "sites": [["Cs", "2b", 0, 0, 0.25], ["Cs", "4f", "1/3", "2/3", 0.0742], ["W", "4f", "1/3", "2/3", 0.6653], ["Cl", "6h", 0.5043, 0.0086, 0.25], ["Cl", "12k", 0.1733, 0.3466, 0.5906]], "relaxed_in": "r²SCAN+U+rVV10 (U = 3 eV on W)", "before_relaxation": {"source": "a measured one from the Crystallography Open Database", "space_group": "P6_3/mmc", "cell": {"a": 7.384, "c": 17.093}, "sites": [["Cs", "2b", 0, 0, 0.25], ["Cs", "4f", "1/3", "2/3", 0.0761], ["W", "4f", "1/3", "2/3", 0.6769], ["Cl", "6h", 0.5021, 0.0042, 0.25], ["Cl", "12k", 0.1764, 0.3528, 0.5991]]}}, "notes_on_the_results": {"notes": ["Through its 6 Cl, W shares a face with 1 W. That count leaves out Cs.", "Another structure of this formula, one from our own calculations in space group R3m, lies 5 meV per atom above the crystal, which counts as a tie, and has nearly the same volume.", "The lowest calculated mixture of competing phases rests on the fitted energy of W, with which that metal's compounds are usually off by 0.1 eV for each of its atoms, and seldom by over 0.3. Alloys and other metal-rich compounds of W are left out in r²SCAN+U+rVV10, and one of them might lower the mixture.", "Occupations of the d shells' natural orbitals, out of 1 for each spin, with U = 3 eV on W: W, majority 0.99 × 2, 0.94, 0.33 × 2 and minority 0.28 × 2, 0.15, 0.10 × 2.", "A U works against bonds between atoms of Mo or W, and favours moments in their place. In our tests the U stretched the Mo–Mo pairs of four halides 0.6 to 0.7 Å beyond their measured lengths, which r²SCAN alone missed by 0.2 to 0.3. It stretched two other crystals' by 0.2, and left several as they were. In this crystal, atoms of Mo or W have moments, and their polyhedra share edges or faces. Not all such neighbours really bond. But if these do, their moments, their couplings and the gap may be false, and a form with shorter bonds may be more stable.", "Its band edges weren't searched for again with spin–orbit coupling, so its gap with that may be too wide.", "The gap in r²SCAN+U+rVV10 may be too narrow, but a U on Mo or W can also open a gap in a crystal that is really a metal."]}, "run_times": {"relaxation_and_ground_state": ["r²SCAN+U+rVV10 single point, 24 runs (spin-polarised): from 13 s (28 atoms, 50 k-points, light settings) to 79 s (56 atoms, 16 k-points, light settings) on 16 vCPUs (AMD EPYC), summing to 13 min.", "r²SCAN+U+rVV10 search for the lowest filling of the orbitals, 2 runs (28 atoms, 4 k-points, spin-polarised, light settings): 6.1 to 6.3 min each on 4 vCPUs (AMD EPYC).", "r²SCAN+U+rVV10 relaxation, 5 runs: from 19 s (28 atoms, 32 k-points, 7 steps) to 69 s (56 atoms, 8 k-points, spin-polarised, 6 steps) on 16 vCPUs (AMD EPYC), summing to 3.6 min.", "r²SCAN+U+rVV10 single point (28 atoms, 32 k-points, light settings): 28 s on 4 vCPUs (AMD EPYC).", "r²SCAN+U+rVV10 single point (28 atoms, 32 k-points, spin-polarised): 52 s on 16 vCPUs (AMD EPYC).", "r²SCAN+U+rVV10 single point, 2 runs (28 atoms, spin-polarised): 14 s (32 k-points) and 20 s (50 k-points) on 16 vCPUs (AMD EPYC).", "r²SCAN+U+rVV10 relaxation (28 atoms, 32 k-points, spin-polarised, 6 steps): 37 s on 16 vCPUs (AMD EPYC).", "r²SCAN+U+rVV10 single point with band energies, 3 runs (56 atoms, spin-polarised): from 50 s (4 k-points, bands at 12 k-points) to 1.8 min (45 k-points, bands at 25 k-points) on 16 vCPUs (AMD EPYC), summing to 4.2 min.", "r²SCAN+U+rVV10+SOC single point with band energies (56 atoms, 4 k-points, bands at 12 k-points): 19 min on 32 vCPUs (Intel Xeon).", "Together these used 17 vCPU-hours."]}}